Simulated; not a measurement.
{"formula": "DyRhIn", "space_group": "P-62m", "property": "electron–phonon coupling and superconductivity", "method": {"name": "An attempt at harmonic phonons and their coupling to the electrons by linear response in r²SCAN, without spin–orbit coupling, and then at the isotropic Eliashberg equations, with an assumed μ* of 0.13, the conventional value (arXiv:cond-mat/9604124), which we take at the phonons' root mean square energy", "program": "our DFT code", "known_error": "In our tests, several metals that have been made had an imaginary phonon in PBEsol, and of the 48 that didn't, three had one in r²SCAN."}, "notes": ["Our DFT code relaxed the crystal again in r²SCAN, where its volume is the same. Linear response gave its harmonic phonons and their coupling to the electrons, on a mesh that stands for a supercell 12 Å wide. The electrons' smearing of 0.4 eV, with which the phonons were calculated, can hide a weak charge-density wave. For the sums over the Fermi surface, the phonons and their coupling were interpolated onto a much denser mesh.", "The 4f moments of Dy, which would break the pairs and could remove any transition, are left out.", "The remaining notes are on the crystal's structure and ground state.", "A real form can lie above another if it is made at high pressure or temperature. DFT can also misrank two forms, as r²SCAN puts rutile above anatase, and hcp Co above bcc.", "Dy is calculated as trivalent, with its 4f electrons held in the core, so their moment and levels are left out. Its PAW file is pslibrary's, regenerated with an added f projector that was set by agreement with VASP."], "caution": "Some of these results are doubtful; see the notes after them.", "structure": {"cell": {"a": 7.469, "c": 3.9}, "sites": [["Dy", "3f", 0.4068, 0, 0], ["Rh", "1a", 0, 0, 0], ["Rh", "2d", "1/3", "2/3", 0.5], ["In", "3g", 0.7437, 0, 0.5]], "relaxed_in": "r²SCAN", "starting_structure": "a measured one from the Crystallography Open Database"}, "values": {"electron_phonon_coupling_lambda": null, "superconducting_temperature_without_4f_moments_K": null}, "ground_state": {"method": "r²SCAN", "program": "our DFT code", "energy_above_hull_meV_per_atom": 6, "magnetic_order_without_4f_moments": "none"}, "notes_on_the_results": {"notes": ["No value is given. In r²SCAN it has an imaginary harmonic phonon, of 2.5i meV at q = (0.5, 0, 0.5) in the reciprocal axes of the cell that is given. The crystal may distort, or be held by its atoms' own motion, or the functional may be wrong. A mode this small can also come from too few k-points. In that phonon, Rh has 52% of the atoms' mean square displacement and In 42%. That displacement is 52% along c and 48% in the plane of a and b. Of the mean square motion between Rh and its nearest neighbours (In and Dy), 13% is along the bonds and the rest across them. The interpolated phonons have a larger imaginary one, of 4.1i meV, which may be a real instability or the interpolation's fault. There were 2 runs, in which the phonons' mesh, the k-points and the Fermi surface's mesh stood for supercells of the following widths. At 12, 35 and 93 Å, some phonons came out imaginary between the calculated wavevectors, and λ was 0.54. At 15, 30 and 105 Å, a calculated phonon was imaginary, at 2.5i meV. The last run that gave numbers is the one at 12, 35 and 93 Å.", "The run's numbers follow all the same. They may be far off.", "Coupling: λ = 0.54, with 0.57 states per eV per atom at r²SCAN's Fermi level. The phonons that couple have a logarithmic mean of 9.1 meV and a root mean square of 11.3 meV, so λ⟨ω²⟩ = 69 meV². That product goes inversely as the mass of the atoms that move, so it weighs light atoms most, and compares the strength of scattering only between crystals of like masses. The highest phonon is 25.1 meV.", "Phonons under 10.0 meV give half of λ. By wavevector, the 43% of the zone that couples most strongly gives half. The three lowest of the 27 branches give 33%. By the atoms that move, Dy gives 0.21, Rh gives 0.18 and In gives 0.16.", "Transition: the isotropic Eliashberg equations give 0.98 K with an assumed repulsion of μ* = 0.13 at the phonons' root mean square energy, 1.6 K with 0.10 and 0.55 K with 0.16. McMillan's formula gives 1.1 K, and Allen and Dynes's 1.2 K.", "The anisotropic equations, which let the gap vary over the Fermi surface as it can in a clean crystal, and follow the density of states away from the Fermi level, give 1.0 K. At a quarter of that temperature, the middle 90% of the states at the Fermi level have gaps of 0.12 to 0.20 meV, a spread of 50% of their mean.", "The coupling makes the electrons 1 + λ = 1.54 times as heavy, and with that their heat capacity over the temperature is γ = 6.19 mJ/(mol K²) per formula unit. The bands alone give a plasma energy of E = 3.4 eV and a Fermi speed of v = 0.41 × 10⁶ m/s, in the mean over directions. Without defects, the London penetration depth is then ħc√(1 + λ)/E = 71 nm. Mitrović's fit gives a superconducting gap of Δ = 0.15 meV for the isotropic transition, and so a coherence length of ħv/(πΔ(1 + λ)) = 372 nm.", "With an eighth of the points on the mesh for the Fermi surface, λ comes out within 1%, and the transition within 0.1 K. The full mesh's density of states is within 3% of the converged one. These numbers are from the run at 12, 35 and 93 Å. The usual correction of the interpolated phonons, from a finer mesh of k-points, couldn't be had, so they are interpolated plainly, which can put λ a fifth or more off.", "The remaining notes are on the crystal's structure and ground state.", "The crystal lies 6 meV per atom above another structure of this formula, one built by analogy with a form of LuRhIn, in space group Pnma."]}, "run_times": {"this_property": ["Our DFT code, r²SCAN single point, 2 runs (9 atoms): 9 s (54 k-points) and 44 s (637 k-points) on 4 vCPUs (Intel Xeon).", "Our DFT code, r²SCAN relaxation (9 atoms, 250 k-points, 5 steps): 30 s on 4 vCPUs (Intel Xeon).", "Our DFT code, r²SCAN DFPT electron–phonon coupling with its ground state, Boltzmann resistivity and Eliashberg equations (9 atoms, 324 k-points, 12-point q-mesh, 6,144-point fine k- and q-mesh): 8.5 min on 60 vCPUs (Intel Xeon).", "Our DFT code, r²SCAN DFPT electron–phonon coupling with its ground state, Boltzmann resistivity and Eliashberg equations, completed despite an imaginary phonon (9 atoms, 128 k-points, 16-point q-mesh, 5,488-point fine k- and q-mesh): 12 min on 60 vCPUs (Intel Xeon).", "Together these used 21 vCPU-hours."]}}